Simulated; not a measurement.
{"formula": "KTlZn2Cl8", "space_group": "C2/m", "property": "effective masses", "method": {"name": "r²SCAN+rVV10 without spin–orbit coupling or phonons, as the bare bands' conductivity masses, averaged over each edge's carriers at 300 K", "program": "The DFT code and BoltzTraP2 26.3.1", "known_error": "We have no test on bands as narrow as its holes', whose masses depend strongly on the functional, and whose real carriers often hop as small polarons, while in our tests the electrons' masses of 12 semiconductors were 8% off HSE06's."}, "notes": ["A carrier's mass is the harmonic mean over directions.", "The distance to the next band is the least at one k-point, among the states within 0.1 eV of the edge.", "A density-of-states mass gives the effective density of states at 300 K, and can lie under the conductivity mass where a band isn't parabolic.", "Coordinates of k are in the reciprocal axes of the conventional cell.", "The remaining notes are on the crystal's structure and ground state.", "The gap of a halide in r²SCAN+rVV10 is typically 25 to 35% too narrow, by our tests."], "values": {"electron_mass_mₑ": 1.3, "electron_masses_by_direction_mₑ": {"along b": 0.68, "along [101]": 2.2, "at 7° from [10−1]": 3.0}, "electron_density_of_states_mass_mₑ": 1.3, "effective_density_of_conduction_states_at_300_K_per_cm3": 3.8e+19, "conduction_bottom_at": "Γ", "distance_to_the_next_conduction_band_eV": 3.32, "hole_mass_mₑ": 7.2, "hole_masses_by_direction_mₑ": {"along b": 4.0, "at 2° from the normal to the bc plane": 9.9, "at 2° from c": 16}, "hole_density_of_states_mass_mₑ": 6.3, "effective_density_of_valence_states_at_300_K_per_cm3": 3.9e+20, "valence_top_at": "zone-boundary point k = (0, 0, 0.5)", "distance_to_the_next_valence_band_eV": 0.0}, "structure": {"cell": {"a": 10.033, "b": 7.138, "c": 9.034, "beta": 97.78}, "sites": [["K", "2a", 0, 0, 0], ["Tl", "2c", 0, 0, 0.5], ["Zn", "4i", 0.3823, 0, 0.7256], ["Cl", "4i", 0.2563, 0, 0.4962], ["Cl", "4i", 0.3103, 0, 0.9421], ["Cl", "8j", 0.0292, 0.2491, 0.7154]], "relaxed_in": "r²SCAN+rVV10", "starting_structure": "a calculated one from the Alexandria database"}, "ground_state": {"method": "r²SCAN+rVV10", "program": "dft", "energy_above_hull_meV_per_atom": 35, "magnetic_order": "none"}, "run_times": {"this_property": ["r²SCAN+rVV10 single point with band energies, 5 runs (12 atoms, 36 k-points): from 9 s (bands at 261 k-points) to 32 s (bands at 320 k-points) on 16 vCPUs, summing to 1.7 min.", "BoltzTraP2, band interpolation and Boltzmann transport (12 atoms, 5 bands, 460 irreducible k-points): 4 s on 4 vCPUs (AMD EPYC).", "Together these used 27 vCPU-minutes."]}}